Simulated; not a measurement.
{"material": "amorphous Co₇₇Y₂₃", "nominal_atomic_percent": {"Co": 77.0, "Y": 23.0}, "how_its_cells_were_made": "The learned potential PET-OMat-S 1.0 cooled 4 melts of about 100 atoms (starting temperature 1600 to 1900 K) at 13 to 15 K/ps, with its pressure corrected to DFT's, to 45% of their starting temperature, and then to 300 K in a few ps. VASP, in r²SCAN at one k-point, with collinear spin from a ferromagnetic start, then relaxed each glass's atoms and volume at 0 K. So fast a quench leaves more disorder than a real glass has, and the composition may really crystallise or unmix.", "cell": "Number 2 of 4. One cell's values scatter about the glass's.", "atoms_in_the_cell": {"Co": 77, "Y": 23}, "structure": {"method": "A learned potential's quench, relaxed in r²SCAN by VASP.", "cubic_cell_side_angstrom": 11.495, "positions_angstrom": {"Co": [[11.18, 4.56, 4.83], [3.77, 2.61, 8.42], [8.01, 5.69, 5.24], [6.34, 5.99, 6.79], [4.41, 6.31, 8.15], [1.13, 8.14, 0.85], [9.63, 5.97, 3.47], [8.97, 1.94, 6.36], [8.71, 1.47, 1.29], [5.62, 6.53, 1.44], [10.9, 11.39, 6.86], [2.23, 10.62, 3.99], [3.23, 7.23, 0.23], [1.87, 1.8, 9.91], [7.43, 5.22, 2.84], [3.39, 5.73, 2.06], [7.11, 1.79, 4.75], [1.13, 0.77, 5.33], [11.02, 6.62, 1.77], [10.66, 9.08, 1.95], [5.18, 2.11, 3.1], [1.27, 0.66, 0.38], [2.64, 6.48, 6.82], [5.22, 2.78, 0.76], [3.63, 3.72, 4.06], [0.46, 9.55, 8.24], [5.89, 2.5, 10.08], [7.19, 3.69, 6.47], [9.49, 6.49, 10.08], [10.36, 4.62, 9.02], [7.33, 2.86, 2.52], [1.11, 4.02, 10.01], [0.09, 0.04, 9.25], [10.72, 2.05, 4.89], [5.28, 8.4, 0.14], [11.3, 10.32, 11.24], [1.44, 5.69, 0.75], [8.25, 7.67, 6.57], [10.66, 8.15, 11.01], [6.24, 9.89, 1.63], [10.43, 8.99, 6.12], [7.01, 0.29, 2.79], [6.18, 4.21, 8.55], [8.78, 10.28, 2.83], [3.08, 8.89, 5.47], [2.77, 8.63, 7.76], [9.67, 8.31, 3.99], [7.86, 1.31, 10.2], [5.27, 4.43, 2.24], [4.95, 2.27, 5.57], [4.17, 8.06, 9.61], [1.97, 4.75, 5.54], [0.97, 0.95, 2.89], [10.19, 7.07, 8.0], [9.15, 1.18, 3.55], [4.53, 4.28, 6.77], [8.32, 5.51, 8.0], [3.09, 1.39, 4.11], [9.64, 4.28, 6.57], [8.71, 3.57, 4.45], [9.35, 0.87, 8.42], [1.17, 10.26, 1.92], [11.07, 10.61, 4.11], [1.29, 2.91, 4.2], [10.22, 6.59, 5.73], [2.77, 2.64, 6.16], [1.1, 9.96, 5.96], [10.89, 5.17, 11.27], [6.54, 1.04, 0.63], [0.76, 7.72, 6.82], [8.57, 3.09, 8.52], [10.61, 0.16, 1.79], [3.96, 1.36, 10.45], [1.51, 5.03, 3.13], [0.32, 5.43, 7.06], [2.39, 4.39, 8.05], [6.12, 4.05, 4.47]], "Y": [[8.44, 10.77, 5.53], [2.42, 3.06, 1.32], [4.37, 6.26, 4.71], [2.36, 9.99, 10.52], [4.1, 4.81, 10.51], [6.78, 7.08, 9.66], [8.61, 10.47, 0.16], [1.2, 6.82, 9.51], [10.49, 3.56, 2.24], [3.92, 0.17, 1.55], [0.88, 7.55, 4.06], [0.25, 2.58, 7.49], [5.06, 11.02, 4.64], [6.98, 8.1, 3.86], [10.57, 2.03, 10.77], [2.83, 0.06, 7.49], [6.42, 1.29, 7.64], [5.52, 8.72, 7.06], [5.68, 10.67, 10.11], [9.23, 9.54, 8.66], [7.78, 4.13, 11.33], [3.66, 8.6, 2.46], [8.44, 7.33, 1.14]]}}, "density": {"method": "The volume that VASP's r²SCAN gave after the learned potential's quench.", "known_error": "Against 31 measured amorphous metals it was 3% high on average, and its root-mean-square error in a change was 9%.", "g_per_cm3": 7.2}}